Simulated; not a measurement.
{"formula": "Sm3Bi7", "space_group": "Immm", "property": "plasma frequency and Fermi velocity", "method": {"name": "r²SCAN+rVV10", "program": "Our DFT code and BoltzTraP2 26.3.1", "known_error": "In our tests on 28 metals, its plasma frequencies missed the measured ones by 13% in the median and were mostly too high, most of all in the magnets Fe and FeSn, at 1.7 and 2.6 times the measured."}, "notes": ["BoltzTraP2 interpolated the bands from 3332 irreducible k-points. The sums over the Fermi surface are at 300 K, without spin–orbit coupling. The plasma frequency is Drude's, unscreened. All electrons are taken to have one mean free path λ, which isn't calculated. Correlations that make electrons heavier are left out.", "The remaining notes are on the crystal's structure and ground state.", "Sm is calculated as trivalent, with its 4f electrons held in the core, so their moment and levels are left out. Its PAW file is pslibrary's, regenerated with an added f projector that was set by agreement with VASP.", "The ground state's values with spin–orbit coupling are our DFT code's without it, plus the changes that VASP finds in r²SCAN, since our DFT code can't add it with our PAW files that hold 4f electrons in the core."], "structure": {"cell": {"a": 4.288, "b": 15.217, "c": 19.013}, "sites": [["Sm", "4i", 0, 0, 0.1727], ["Sm", "8l", 0, 0.1375, 0.3676], ["Bi", "2a", 0, 0, 0], ["Bi", "2c", 0.5, 0.5, 0], ["Bi", "4g", 0, 0.3394, 0], ["Bi", "4j", 0.5, 0, 0.3], ["Bi", "8l", 0, 0.212, 0.1967], ["Bi", "8l", 0, 0.3594, 0.4131]], "relaxed_in": "r²SCAN+rVV10", "starting_structure": "a calculated one from the Open Quantum Materials Database"}, "values": {"plasma_frequency_eV": 3.04, "rms_fermi_velocity_1e5_m_per_s": 4.5, "resistivity_times_mean_free_path_1e-16_ohm_m2": 28.1, "lowest_plasma_frequency_eV": 2.36, "highest_plasma_frequency_eV": 3.59, "resistivity_times_mean_free_path_along_best_axis_1e-16_ohm_m2": 21.1, "resistivity_times_mean_free_path_along_worst_axis_1e-16_ohm_m2": 47.7}, "ground_state": {"method": "r²SCAN+rVV10", "program": "our DFT code", "energy_above_hull_meV_per_atom": 24, "magnetic_order_without_4f_moments": "none"}, "notes_on_the_results": {"notes": ["The plasma frequency is 3.59 eV along a, 3.04 along c and 2.36 along b, with a root mean square of 3.04. On their own k-mesh, these sums have 0.54 states per eV and atom at the Fermi level.", "The resistivity times λ is 21.1 × 10⁻¹⁶ Ω m² along a, 25.9 along c and 47.7 along b, with a harmonic mean of 28.1."]}, "run_times": {"this_property": ["Our DFT code, r²SCAN+rVV10 single point with band energies, 13 runs (20 atoms, 81 k-points): from 26 s (bands at 31 k-points) to 3.1 min (bands at 1,101 k-points) on 16 vCPUs (AMD EPYC), summing to 22 min.", "BoltzTraP2, band interpolation and Boltzmann transport, 5 runs (20 atoms, 10 bands): from 3 s (31 irreducible k-points) to 7 s (1,101 irreducible k-points) on 4 vCPUs (AMD EPYC), summing to 21 s.", "BoltzTraP2, band interpolation and Boltzmann transport (20 atoms, 10 bands, 3,332 irreducible k-points): 42 s on 32 vCPUs (AMD EPYC).", "Together these used 6.2 vCPU-hours."]}}